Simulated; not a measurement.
{"formula": "KSrCrCl6", "space_group": "P-31c", "property": "refractive index and optical absorption", "method": {"name": "r²SCAN+U+rVV10 by independent particles, moved to HSE06's gap, without excitons, local fields, phonons or spin–orbit coupling", "program": "dft", "known_error": "We have no test on magnets, and in our tests on 54 other crystals with direct gaps over 1.2 eV, it missed the refractive index measured below the gap by 3% on average."}, "notes": ["In a magnet one shift for all transitions is crude, and those within an ion's own shell, which colour many such crystals, are missing.", "The onsets share the error of HSE06's gap. In our tests on 44 magnetic insulators of 3d metals, HSE06 missed the measured gap, mostly an edge of absorption, by 0.7 eV on average, and was usually too wide.", "Coordinates of k are in the reciprocal axes of the conventional cell.", "The remaining notes are on the crystal's structure and ground state.", "In our tests on five chlorides and bromides, the gap in r²SCAN with a U was up to 1.5 eV too narrow.", "r²SCAN+U+rVV10 can choose the wrong magnetic order, or give one to a crystal that really has none."], "caution": "The crystal's structure or ground state is in some doubt; see the notes after the results.", "structure": {"cell": {"a": 6.984, "c": 12.174}, "sites": [["K", "2b", 0, 0, 0], ["Sr", "2c", "1/3", "2/3", 0.25], ["Cr", "2d", "2/3", "1/3", 0.25], ["Cl", "12i", 0.0553, 0.395, 0.6361]], "relaxed_in": "r²SCAN+U+rVV10 (U = 1 eV on Cr)", "starting_structure": "a calculated one from the Alexandria database"}, "values": {"refractive_index_at_long_wavelengths": 1.7, "electronic_permittivity": 2.88, "refractive_index_at_589_nm": 1.73, "refractive_index_at_589_nm_by_polarisation": {"across c": 1.74, "along c": 1.72}, "birefringence_at_long_wavelengths": 0.019, "birefringence_at_589_nm": 0.02, "abbe_number": 30, "onset_of_direct_absorption_at_1_per_μm_eV": 4.37, "onset_above_band_gap_eV": 0.05, "onset_of_direct_absorption_at_10_per_μm_eV": 4.99, "direct_absorption_at_589_nm_per_μm": 0, "efficiency_of_an_ideal_solar_cell_0.5_μm_thick_by_direct_absorption_percent": 0.0}, "ground_state": {"method": "r²SCAN+U+rVV10", "program": "dft", "energy_above_hull_meV_per_atom": 56, "magnetic_order": "ferromagnetic", "kind_of_order_is_decided_in_this_method": false}, "notes_on_the_results": {"notes": ["Every transition is moved up by 1.25 eV, which makes the least direct gap 4.32 eV, as in HSE06. That is also its band gap, to within 0.02 eV.", "The transition across r²SCAN+U+rVV10's least direct gap, at a point near k = (0.54, −0.25, 0.43), is forbidden or nearly so: its Kane energy 2|p|²/m is under 0.01 eV. The first transition at that point whose mean Kane energy is 1 eV or more lies 2.12 eV higher.", "The polarisations' onsets lie close together: their spread, from where one reaches 1 per μm to where all do, is 0.01 eV.", "Up to 11 eV, the mean ε₂, smoothed by 0.1 eV, has peaks of 2.0 at 5.1 eV, 6.1 at 6.6 eV and 2.4 at 8.2 eV.", "The remaining notes are on the crystal's structure and ground state.", "The magnetic order is undecided, since the lowest states are too close to rank with confidence."]}, "run_times": {"this_property": ["HSE06 single point with band energies (18 atoms, 12 k-points, bands at 4 k-points, spin-polarised): 52 s on 16 vCPUs (AMD EPYC).", "r²SCAN+U+rVV10 single point with independent-particle optics (18 atoms, 108 k-points, 189 bands, k·p interpolation between the k-points, spin-polarised): 51 s on 16 vCPUs (Intel Xeon).", "r²SCAN+U+rVV10 single point with independent-particle optics (18 atoms, 108 k-points, 1 k-point for the optics, 59 empty bands, spin-polarised): 27 s on 16 vCPUs (AMD EPYC).", "Together these used 35 vCPU-minutes."]}}